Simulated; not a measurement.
{"formula": "NaN3", "space_group": "C2/m", "property": "Bader charges", "method": {"name": "r²SCAN, with Bader's analysis of the density", "program": "our DFT code", "known_error": "In our tests on over 100 crystals, our DFT code's and VASP's mean charges of an element differed by 0.01 e in the median, and by about 0.3 e at most, in perchlorates, where our DFT code's match a calculation with all the electrons."}, "notes": ["Sites are numbered by element in the order of the structure's list, and are given only where an element's atoms differ by 0.05 e or more.", "A Bader charge is not an oxidation state: in a salt it's usually smaller, and in an alloy it also counts how the atoms share the space.", "Our own script averages the atoms' charges, and gives any maximum of the density on a bond between two like atoms of a non-metal or metalloid to those atoms.", "The remaining notes are on the crystal's structure and ground state.", "r²SCAN makes azides too stable beside N₂. So an azide can seem stable though the real one would release energy by giving off N₂.", "The gap in r²SCAN is typically 20 to 30% too narrow, by our tests."], "values": {"mean_charges_e": {"Na": 0.89, "N": -0.3}, "charges_of_unlike_sites_e": {"N1": -0.22, "N2": -0.33}, "mean_basin_volumes_Å3": {"Na": 8.6, "N": 15.8}}, "structure": {"cell": {"a": 6.126, "b": 3.651, "c": 5.2, "beta": 105.74}, "sites": [["Na", "2a", 0, 0, 0], ["N", "2d", 0, 0.5, 0.5], ["N", "4i", 0.3941, 0, 0.2753]], "relaxed_in": "r²SCAN", "starting_structure": "a calculated one from the Materials Project"}, "ground_state": {"method": "r²SCAN", "program": "our DFT code", "energy_above_hull_meV_per_atom": 0, "magnetic_order": "none"}, "run_times": {"this_property": ["Our DFT code, r²SCAN single point with Bader charges (4 atoms, 672 k-points): 6 s on 4 vCPUs (AMD EPYC)."]}}